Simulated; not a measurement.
{"material": "amorphous Ti₆₇Nb₁₇Ga₉Zr₇ oxide", "nominal_atomic_percent": {"Ga": 2.96, "Nb": 5.59, "O": 67.11, "Ti": 22.04, "Zr": 2.3}, "how_its_cells_were_made": "The learned potential PET-MAD-S 1.6 cooled 6 melts of about 99 atoms (starting temperature 3000 to 3200 K) at 66 to 71 K/ps, with its pressure corrected to DFT's, to 45% of their starting temperature, and then to 300 K in a few ps. VASP, in r²SCAN+rVV10 without spin, then relaxed each glass's atoms and volume at 0 K. Springs kept the hot anions from pairing. So fast a quench leaves more disorder than a real glass has, and the composition may really crystallise or unmix.", "cell": "Number 6 of 6. One cell's values scatter about the glass's.", "atoms_in_the_cell": {"Ga": 2, "Nb": 6, "O": 66, "Ti": 22, "Zr": 2}, "structure": {"method": "A learned potential's quench, last relaxed in r²SCAN+rVV10 by our DFT code.", "cubic_cell_side_angstrom": 10.433, "positions_angstrom": {"Ga": [[7.29, 1.72, 0.79], [5.78, 9.51, 6.79]], "Nb": [[6.76, 2.34, 8.03], [5.8, 2.68, 3.92], [9.26, 10.34, 9.53], [2.32, 10.35, 5.07], [2.56, 3.57, 5.0], [3.01, 3.97, 1.13]], "O": [[3.81, 2.48, 0.49], [7.98, 3.31, 7.02], [7.61, 9.26, 6.87], [0.31, 2.98, 7.14], [4.14, 6.43, 5.26], [9.99, 6.71, 10.02], [0.53, 0.54, 10.07], [9.1, 0.97, 5.92], [2.74, 3.78, 3.08], [0.97, 5.75, 7.65], [5.7, 0.73, 7.68], [4.9, 3.04, 7.83], [1.51, 5.64, 1.08], [2.87, 4.38, 6.75], [7.77, 8.87, 9.66], [10.13, 4.44, 2.6], [3.66, 10.0, 6.71], [10.16, 7.08, 3.69], [2.9, 1.79, 5.92], [9.99, 9.17, 8.21], [1.41, 2.6, 1.09], [9.69, 7.42, 6.46], [0.69, 3.18, 4.64], [3.61, 9.76, 3.68], [3.76, 7.66, 0.1], [5.57, 8.83, 5.06], [9.28, 4.87, 5.47], [6.61, 2.76, 2.14], [8.26, 5.19, 1.1], [5.66, 5.63, 9.14], [5.42, 8.34, 8.23], [5.42, 8.82, 2.16], [6.41, 7.34, 0.47], [2.44, 8.13, 5.03], [5.64, 6.84, 3.29], [4.51, 5.1, 1.39], [6.93, 10.38, 3.23], [8.84, 2.52, 3.95], [6.87, 2.78, 9.77], [8.13, 6.53, 8.19], [2.95, 4.58, 9.51], [6.91, 4.42, 3.83], [1.56, 8.05, 9.66], [0.66, 9.88, 5.61], [3.38, 0.13, 9.11], [8.17, 8.3, 2.17], [8.61, 9.15, 4.53], [3.19, 7.29, 2.45], [0.1, 4.07, 9.63], [8.38, 1.11, 8.56], [4.64, 3.89, 4.84], [1.75, 8.07, 7.31], [5.88, 0.36, 0.74], [8.97, 2.58, 1.38], [4.49, 1.64, 3.13], [3.64, 6.59, 7.75], [7.43, 6.91, 4.88], [8.38, 0.15, 0.81], [6.62, 1.64, 5.16], [6.4, 5.43, 6.53], [9.76, 0.29, 3.0], [2.34, 2.24, 8.62], [1.74, 5.48, 4.87], [1.72, 1.06, 3.71], [2.94, 0.03, 1.17], [0.71, 8.56, 1.73]], "Ti": [[0.06, 5.41, 4.16], [8.19, 6.14, 6.36], [9.79, 8.75, 2.91], [0.24, 7.33, 8.35], [3.96, 7.93, 4.02], [4.47, 0.13, 2.08], [2.24, 1.23, 10.35], [8.16, 3.96, 2.37], [6.84, 8.46, 3.78], [5.79, 5.62, 4.85], [4.87, 6.89, 1.43], [1.94, 7.45, 0.96], [6.99, 9.21, 0.92], [9.44, 2.81, 5.93], [1.33, 3.94, 8.3], [2.43, 6.59, 6.33], [10.07, 5.2, 0.52], [8.29, 0.69, 4.2], [6.7, 7.22, 9.04], [3.74, 1.32, 7.68], [4.3, 4.89, 8.29], [9.3, 9.26, 6.38]], "Zr": [[3.29, 8.53, 8.61], [0.25, 2.17, 2.76]]}}, "density": {"method": "The volume that VASP's r²SCAN+rVV10 gave after the learned potential's quench.", "known_error": "It was 4% from the measured density (root mean square) in 45 oxide glasses and dense films.", "g_per_cm3": 4.37}, "thermal_conductivity": {"method": "Calculated by the harmonic theory of Allen and Feldman, in r²SCAN+rVV10 without spin, by our plane-wave PAW DFT code. That relaxed the cell's atoms again at its volume, to 0.003 eV/Å, and found its force constants by perturbation theory, at 500 eV and Γ. They were interpolated to 4×4×4 wavevectors, with the long-ranged forces of the Born charges. A mode's diffusivity sums its couplings to the others by the heat flux, and we gave that sum's delta function a Gaussian's standard deviation of 1.2 meV, which is four spacings of the lower half of the modes. The modes have Bose–Einstein statistics, and the structure is frozen at every temperature. Anharmonicity, the long free paths of sound waves, any electrons' heat and a film's interfaces are left out.", "known_error": "It usually reads low, and it failed its check on films. For about 55 bulk oxide glasses at room temperature, it gave a median 0.8 of the measured value, and 0.65 to 1.1 for eight in ten. About a quarter of those were measured as diffusivities, which we multiplied by our own heat capacities. For 19 oxide and nitride films the median was 0.8 too, but that range was 0.5 to 1.6, and it predicted the changes between one laboratory's films no better than assuming none. In–Zn and In–Ga–Zn oxides read 0.45 to 0.75, and no oxide of Hf or Zr could be checked. Other temperatures are nearly unchecked, and the cold values can be much lower still, as Si₃N₄'s was at 100 K.", "at_300_k_w_per_m_k": 1.1, "along_x_y_and_z_at_300_k_w_per_m_k": [1.17, 1.02, 1.11], "by_temperature_w_per_m_k": {"100 K": 0.5, "150 K": 0.728, "200 K": 0.895, "250 K": 1.01, "300 K": 1.1, "400 K": 1.21, "500 K": 1.27, "600 K": 1.31}}, "dielectric_response": {"method": "Perturbation theory in r²SCAN+rVV10 by our DFT code, on a shifted 2×2×2 mesh, with the ions' part from the harmonic modes at Γ. One soft mode can dominate that part in a cell.", "known_error": "These weren't themselves checked against measurements. In 356 oxide cells both constants were a median 2% above those of a method in VASP, whose static constant erred by about 25% against measured oxides. That one was 1.6 to 1.8 times too high for five of nine films with much La or Zr, and only 0.4 to 0.6 of the four highest measured constants, those of Nb₂O₅, SrTa₂O₆, LaLuO₃ and a bismuth borate.", "electronic_dielectric_constant": 5.4, "static_dielectric_constant": 27.6, "mean_born_charges_e": {"Ga": 3.54, "Nb": 6.29, "O": -2.6, "Ti": 5.25, "Zr": 5.53}}, "run_times": ["r²SCAN+rVV10 relaxation, perturbation theory with a field and Allen–Feldman sums in our DFT code (98 atoms): 473 s on 16 vCPUs (AMD EPYC)."]}